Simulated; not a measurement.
{"formula": "C18H13BrN2O2", "space_group": "Pc", "property": "relaxed structure and formation energy", "method": {"name": "r²SCAN+rVV10", "program": "dft", "known_error": "On molecular and organic crystals with hydrogen in our tests, none with a Hubbard U, it put 14 formation energies 0.1 eV per atom below their measured enthalpies, and made volumes 5% too small, on average. Its competing phases and elements may have used any of our builds. Put on one zero, their energies agreed within 0.13 meV per atom in nine of ten, but about one magnetic run in fifty ended in another state."}, "notes": ["The hull is built from a list of measured and predicted phases of these elements, in the same method. Most of those were relaxed by a learned potential and then loosely by DFT, which in a few left the potential's cell as it was.", "The formation energy leaves out zero-point energy, which matters with so much hydrogen, and in our tests those of compounds rich in N–H bonds lay 0.06 to 0.19 eV per atom below their measured enthalpies.", "The cohesive energy is relative to free atoms, and not to free molecules.", "An organic compound can lie far above the hull and still keep, since its bonds change only over high barriers.", "The groups are judged by their atoms' distances, and leave out bonds to metals.", "A label such as C1 counts that element's sites, in the structure's order.", "The formation energy is relative to graphite, H₂ molecules, O₂ molecules, N₂ molecules and solid Br₂.", "Our list of phases has no other structure of this formula, so none was compared.", "In a crystal of molecules, the gap in r²SCAN+rVV10 was typically 35 to 45% narrower than by G₀W₀ in our tests."], "structure": {"cell": {"a": 6.189, "b": 4.734, "c": 24.475, "beta": 93.89}, "sites": [["C", "2a", 0, 0.0013, 0], ["C", "2a", 0.0538, 0.1489, 0.8066], ["C", "2a", 0.4001, 0.1516, 0.4095], ["C", "2a", 0.487, 0.1013, 0.2122], ["C", "2a", 0.5184, 0.4616, 0.5118], ["C", "2a", 0.5406, 0.2446, 0.2607], ["C", "2a", 0.5799, 0.3904, 0.0586], ["C", "2a", 0.5965, 0.0945, 0.4423], ["C", "2a", 0.6137, 0.1156, 0.6935], ["C", "2a", 0.6558, 0.2566, 0.4905], ["C", "2a", 0.7283, 0.1674, 0.2913], ["C", "2a", 0.7357, 0.1213, 0.9269], ["C", "2a", 0.7803, 0.442, 0.0873], ["C", "2a", 0.7992, 0.1927, 0.7249], ["C", "2a", 0.8598, 0.2061, 0.5197], ["C", "2a", 0.8582, 0.0515, 0.7737], ["C", "2a", 0.9177, 0.3589, 0.5681], ["C", "2a", 0.9396, 0.1609, 0.9551], ["H", "2a", 0.0433, 0.324, 0.9401], ["H", "2a", 0.0729, 0.3147, 0.5897], ["H", "2a", 0.1147, 0.2584, 0.335], ["H", "2a", 0.1559, 0.0354, 0.0221], ["H", "2a", 0.3137, 0.3493, 0.4151], ["H", "2a", 0.3605, 0.5035, 0.4915], ["H", "2a", 0.437, 0.4111, 0.2744], ["H", "2a", 0.4721, 0.2331, 0.074], ["H", "2a", 0.5362, 0.2403, 0.8694], ["H", "2a", 0.5678, 0.2239, 0.6555], ["H", "2a", 0.7686, 0.2768, 0.3295], ["H", "2a", 0.8231, 0.3239, 0.1244], ["H", "2a", 0.9007, 0.3633, 0.712], ["O", "2a", 0.1239, 0.3923, 0.8041], ["O", "2a", 0.6849, 0.2948, 0.8849], ["N", "2a", 0.1501, 0.0481, 0.3405], ["N", "2a", 0.3291, 0.0263, 0.8724], ["Br", "2a", 0.2297, 0.204, 0.1702]], "relaxed_in": "r²SCAN+rVV10", "before_relaxation": {"source": "a measured one from the Crystallography Open Database", "space_group": "Pc", "cell": {"a": 6.185, "b": 4.764, "c": 25.689, "beta": 95.45}, "sites": [["C", "2a", 0, 0.0146, 0], ["C", "2a", 0.0579, 0.1305, 0.8079], ["C", "2a", 0.406, 0.1545, 0.4089], ["C", "2a", 0.4989, 0.1191, 0.2121], ["C", "2a", 0.5211, 0.4422, 0.5092], ["C", "2a", 0.5433, 0.252, 0.2591], ["C", "2a", 0.5797, 0.4226, 0.0547], ["C", "2a", 0.6011, 0.0903, 0.4412], ["C", "2a", 0.6288, 0.0854, 0.6952], ["C", "2a", 0.6598, 0.2444, 0.489], ["C", "2a", 0.7272, 0.177, 0.2903], ["C", "2a", 0.7422, 0.1175, 0.9269], ["C", "2a", 0.7775, 0.4771, 0.0841], ["C", "2a", 0.8111, 0.1632, 0.7271], ["C", "2a", 0.8603, 0.1866, 0.5186], ["C", "2a", 0.8625, 0.0328, 0.7744], ["C", "2a", 0.9135, 0.3322, 0.5657], ["C", "2a", 0.9423, 0.1627, 0.9562], ["H", "2a", 0.0368, 0.2975, 0.9452], ["H", "2a", 0.0461, 0.2963, 0.5848], ["H", "2a", 0.1194, 0.245, 0.3349], ["H", "2a", 0.1349, 0.0462, 0.0182], ["H", "2a", 0.3307, 0.319, 0.4146], ["H", "2a", 0.3871, 0.4806, 0.491], ["H", "2a", 0.4509, 0.3902, 0.2697], ["H", "2a", 0.486, 0.2899, 0.0667], ["H", "2a", 0.5742, 0.2481, 0.8712], ["H", "2a", 0.5955, 0.1711, 0.6629], ["H", "2a", 0.7611, 0.2669, 0.3221], ["H", "2a", 0.8145, 0.3844, 0.1156], ["H", "2a", 0.9002, 0.3052, 0.7164], ["O", "2a", 0.1272, 0.3701, 0.8058], ["O", "2a", 0.6962, 0.2844, 0.8849], ["N", "2a", 0.1525, 0.0647, 0.3412], ["N", "2a", 0.3341, 0.0129, 0.8723], ["Br", "2a", 0.2453, 0.2253, 0.1685]]}}, "values": {"formation_energy_eV_per_atom": -0.08, "energy_above_hull_meV_per_atom": 258, "cohesive_energy_eV_per_atom": 5.24, "band_gap_eV": 2.04, "gap_is_direct": false, "least_direct_gap_eV": 2.14, "density_g_per_cm3": 1.71, "volume_Å3_per_atom": 9.94, "magnetic_order": "none", "covalent_groups_of_non_metals_per_formula_unit": {"C18H13BrN2O2": 1}, "dimensions_of_bonding": 0, "is_polar": true, "nearest_neighbours_Å": {"H–O": 1.0, "H–N": 1.03, "C–H": 1.08, "C–O": 1.23, "C–N": 1.29, "C–C": 1.37, "C–Br": 1.9}, "neighbours": {"C1, C5, C6, C7, C9, C11, C13, C14, C17 and C18": "1 H at 1.08 to 1.09 Å and 2 C at 1.37 to 1.42 Å (C–C–C 118 to 121°)", "C2": "1 O at 1.23 Å, 1 N at 1.36 Å and 1 C at 1.48 Å", "C3": "1 H at 1.09 Å, 1 N at 1.29 Å and 1 C at 1.44 Å (N–C–C 120°)", "C4": "2 C at 1.39 Å (122° apart) and 1 Br at 1.90 Å", "C8, C10, C15 and C16": "3 C at 1.40 to 1.48 Å", "C12": "1 O at 1.34 Å and 2 C at 1.41 Å", "H1, H2, H4, H5, H6, H7, H8, H10, H11, H12 and H13": "1 C at 1.08 to 1.09 Å", "H3": "1 N at 1.03 Å, facing 1 O at 1.82 Å (N–H···O 157°)", "H9": "1 O at 1.00 Å, facing 1 N at 1.64 Å (O–H···N 147°)", "O1": "1 C at 1.23 Å", "O2": "1 H at 1.00 Å and 1 C at 1.34 Å", "N1": "1 H at 1.03 Å, 1 N at 1.36 Å and 1 C at 1.36 Å (N–N–C 119°)", "N2": "1 C at 1.29 Å and 1 N at 1.36 Å (C–N–N 117°)", "Br": "1 C at 1.90 Å"}, "lowest_mixture_of_other_formulas": [{"formula": "C", "share_of_atoms": 0.486}, {"formula": "NH3·H2O", "space_group": "Pbca", "share_of_atoms": 0.194, "formation_energy_eV_per_atom": -0.675}, {"formula": "NH4Br", "space_group": "P-43m", "share_of_atoms": 0.167, "formation_energy_eV_per_atom": -0.6, "structure_is_from": "the Materials Project"}, {"formula": "H2O", "space_group": "R-3", "share_of_atoms": 0.083, "formation_energy_eV_per_atom": -1.067, "structure_is_from": "the Materials Project"}, {"formula": "CH4", "space_group": "I-43m", "share_of_atoms": 0.069, "formation_energy_eV_per_atom": -0.258, "structure_is_from": "the Materials Project"}], "energy_above_that_mixture_meV_per_atom": 258}, "measured": ["Measured at 298 K: a = 6.185 Å, b = 4.764 Å, c = 25.689 Å and β = 95.45° (Diao et al., Acta Crystallographica E, 2008; COD 2220003). The relaxed volume is 5.0% smaller. In the measured cell, the relaxed fractional coordinates put every atom but H within 0.19 Å of its measured place, and every H within 0.37 Å. A measured place of H is often rough, above all where it was found with X-rays, which hardly see H and put it too near the atom that it is bonded to."], "notes_on_the_results": {"notes": ["DFT reaches this structure both by itself and after a learned potential has taken the relaxation's first steps. No distortion of lower symmetry was looked for, except any that an order of spins or orbitals brings, so the crystal may be unstable against one.", "Its volume ends 5% smaller than in the measured structure from which it began. The calculation leaves out thermal and zero-point expansion.", "The strongest bonds, judged by their lengths, form separate C₁₈H₁₃O₂N₂Br groups, and the shortest contact between those is H–O at 1.82 Å. Between atoms other than H it is O–N at 2.80 Å.", "No moments survive from a start with parallel spins.", "The band gap is indirect, from the zone-boundary point k = (0, 0.5, 0) to the zone-boundary point k = (0.5, 0.5, 0). The least direct gap lies at the zone-boundary point k = (0.5, 0.5, 0). Here k is in the reciprocal axes of the conventional cell."]}, "run_times": {"relaxation_and_ground_state": ["The learned potential PET-MAD, first guess at the structure, which DFT may not use (72 atoms): 37 s on 4 vCPUs (Intel Xeon).", "r²SCAN+rVV10 single point, 2 runs (72 atoms, 18 k-points, spin-polarised): 22 to 24 s each on 16 vCPUs.", "r²SCAN+rVV10 relaxation, 5 runs (72 atoms): from 15 s (18 k-points, 2 steps) to 68 s (18 k-points, 14 steps) on 16 vCPUs, summing to 3.3 min.", "r²SCAN+rVV10 single point with band energies, 3 runs (72 atoms, 18 k-points): from 50 s (bands at 59 k-points) to 58 s (bands at 53 k-points) on 16 vCPUs (Intel Xeon), summing to 2.8 min.", "Together these used 1.9 vCPU-hours."]}}